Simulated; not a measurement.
{"formula": "Li2CuPuCl8", "space_group": "P-1", "property": "band gap", "method": {"name": "HSE06, without phonons or spin–orbit coupling", "program": "dft", "known_error": "We have no test on such magnets, and in our tests on four magnetic dioxides of actinides HSE06 missed the measured gap by 0.3 eV on average."}, "notes": ["Whether the gap is direct is judged in the zone of the magnetic cell, which is twice as large as the crystal's primitive cell and folds its bands.", "Spin–orbit coupling, which is left out, splits a partly filled f shell, and may change this gap markedly.", "The remaining notes are on the crystal's structure and ground state.", "r²SCAN binds monovalent Cu in halides too weakly against divalent Cu and the metal, by 0.3 to 0.5 eV for each Cu atom in our tests against measurement. So it makes the real CuCl, CuBr and CuI unstable, and halides with less Cu too stable.", "A partly filled 5f shell has several states in r²SCAN, and a calculation can end in one that is up to 0.1 eV per atom above the lowest, with another gap and another ranking of the magnetic orders.", "r²SCAN puts the filled 5f levels of plutonium too high and the empty ones too low, so the real gap may be much wider than r²SCAN's, as it was by 1.5 to 2 eV in our tests of three dioxides.", "r²SCAN+rVV10 can choose the wrong magnetic order, or give one to a crystal that really has none."], "caution": "The crystal's structure or ground state is in some doubt; see the notes after the results.", "values": {"band_gap_eV": 2.34, "gap_type": "indirect", "least_direct_gap_eV": 2.39, "band_gap_with_spin_orbit_eV": null}, "structure": {"cell": {"a": 5.986, "b": 6.282, "c": 7.409, "alpha": 87.27, "beta": 88.38, "gamma": 81.91}, "sites": [["Li", "2i", 0.4766, 0.4729, 0.2324], ["Cu", "1a", 0, 0, 0], ["Pu", "1b", 0, 0, 0.5], ["Cl", "2i", 0.206, 0.1527, 0.768], ["Cl", "2i", 0.2573, 0.1649, 0.2637], ["Cl", "2i", 0.2561, 0.6902, 0.0002], ["Cl", "2i", 0.2606, 0.6374, 0.5071]], "relaxed_in": "r²SCAN+rVV10", "starting_structure": "a calculated one from the Alexandria database"}, "ground_state": {"method": "r²SCAN+rVV10", "program": "dft", "energy_above_hull_meV_per_atom": 60, "band_gap_eV": 1.04, "band_gap_with_spin_orbit_eV": 1.14, "magnetic_order": "antiferromagnetic"}, "notes_on_the_results": {"notes": ["HSE06 with spin–orbit coupling isn't set up here for magnets. The change that the coupling makes in r²SCAN+rVV10 would leave a gap of 2.44 eV, but what it does to this partly filled shell there needn't hold in HSE06.", "The remaining notes are on the crystal's structure and ground state.", "The ground state's moments on plutonium are the spins alone, without the orbital moments that spin–orbit coupling brings. The real moments on plutonium, and their order, may be quite different, or they may vanish."]}, "run_times": {"this_property": ["HSE06 single point with band energies, 2 runs (24 atoms, 18 k-points, bands at 8 k-points, spin-polarised): 18 to 27 min each on 32 vCPUs (Intel Xeon).", "PBEsol+U single point, 2 runs (24 atoms, 4 k-points, spin-polarised): 18 to 25 s each on 4 vCPUs (Intel Xeon).", "PBEsol+U search for the lowest filling of the orbitals (24 atoms, 4 k-points, spin-polarised, light settings): 1.7 min on 4 vCPUs (Intel Xeon).", "Together these used 24 vCPU-hours."]}}